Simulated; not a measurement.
{"formula": "FeIr3", "space_group": "I4/mmm", "property": "electric field gradients and quadrupole couplings", "method": {"name": "r²SCAN", "program": "dft", "known_error": "These runs use the DFT code's usual PAW data, as the ground state did."}, "notes": ["The gradients are for atoms at rest. Vzz is the tensor's principal value of largest size. A coupling is the size of eQVzz/h, for the isotope's tabulated quadrupole moment Q (Stone, IAEA, INDC(NDS)-0833, 2021). A site's number counts its element's sites in the structure's order.", "Spin–orbit coupling is left out, which can move the gradients at and beside Ir. In our tests it moved some heavy elements' by next to nothing, and Bi's in Bi₂Se₃ by over half.", "The gradients are those of the magnetic state, whose order, uneven filling of the orbitals or slight distortion can give a site a gradient or an asymmetry that the structure's symmetry forbids. Where it makes a site's atoms differ, the largest is given. An NQR line leaves out the hyperfine field of that order, which would split it.", "The remaining notes are on the crystal's structure and ground state.", "r²SCAN puts the magnetic metals Cr, Fe and Co too low in energy beside many of their compounds, so one that has been made can seem unstable, most of all where that element is among its competing phases.", "r²SCAN can give a metal moments that are too large, or that the real one lacks, and can choose the wrong order."], "caution": "Some of these results are doubtful; see the notes after them.", "structure": {"cell": {"a": 3.813, "c": 7.587}, "sites": [["Fe", "2a", 0, 0, 0], ["Ir", "2b", 0, 0, 0.5], ["Ir", "4d", 0, 0.5, 0.25]], "relaxed_in": "r²SCAN", "starting_structure": "a calculated one from the Materials Project"}, "values": {"sites": {"Fe": {"Vzz_1e21_V_per_m2": -1.87, "asymmetry": 0.0}, "Ir1": {"Vzz_1e21_V_per_m2": -7.39, "asymmetry": 0.0, "Vzz_axis": "along c", "isotope": "191Ir", "quadrupole_coupling_size_MHz": 146, "highest_NQR_line_MHz": 72.9}, "Ir2": {"Vzz_1e21_V_per_m2": 3.51, "asymmetry": 0.0, "Vzz_axis": "along c", "isotope": "191Ir", "quadrupole_coupling_size_MHz": 69.3, "highest_NQR_line_MHz": 34.6}}}, "ground_state": {"method": "r²SCAN", "program": "dft", "energy_above_hull_meV_per_atom": 16, "magnetic_order": "ferromagnetic"}, "notes_on_the_results": {"notes": ["By Löwdin's projections in the DFT code, Ir1's d orbitals hold 7.92 electrons, and dxy + dx²−y² − (dxz + dyz)/2 − dz² is +0.06, with z along the axis of Vzz; Ir2's d orbitals hold 7.96 electrons, and dxy + dx²−y² − (dxz + dyz)/2 − dz² is −0.02, with z along the axis of Vzz. These counts move charge from anions to cations, so they compare only between sites with like neighbours, and to about 0.03 electron. A positive imbalance makes Vzz more positive, but uneven p orbitals, which aren't counted, often outweigh it.", "The gradient at Ir1 and Ir2 is less sure than the known error says.", "At Fe, a coarser mesh of k-points may change the gradient by up to a quarter, or by 0.04 × 10²¹ V/m² where it is small.", "The remaining notes are on the crystal's structure and ground state.", "A non-collinear magnetic order, of which none was calculated, is likely to be lower."]}, "run_times": {"this_property": ["r²SCAN single point with electric field gradients (4 atoms, 18,000 k-points, spin-polarised): 58 s on 16 vCPUs (Intel Xeon).", "r²SCAN single point with electric field gradients on a coarser k-mesh as a check (4 atoms, 6,615 k-points, spin-polarised): 3.0 min on 4 vCPUs (Intel Xeon).", "r²SCAN single point (4 atoms, 4,800 k-points, spin-polarised): 99 s on 4 vCPUs (AMD EPYC).", "Together these used 34 vCPU-minutes."]}}